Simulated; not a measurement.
{"film": "amorphous Si₃N₄", "guest": "Ir", "charge": "0", "method": "Plane-wave PAW DFT in our DFT code, at Γ, in fixed periodic cells with one added atom of the guest. Many starts were proposed by a learned potential, and r²SCAN found every structure here, with a cutoff of 330 eV, coarse grids and a held total spin. Energies are single points at those structures, with a free spin and the program's search for lower electronic states, in r²SCAN, r²SCAN+rVV10 and PBEsol at 570 eV, and in HSE06 and DD-PBE0 at 510 eV. (The cutoffs are smooth, and the program's warnings quote their upper ends, 10% higher.) Another method may prefer another site, spin or path than r²SCAN's. DD-PBE0 is PBE0 with 1/ε∞ of exact exchange, here 0.24. A full shell with a wide gap was tested for a magnetic state only in r²SCAN. There is no spin–orbit coupling, and no thermal or zero-point term. A cell's highest filled and lowest empty Kohn–Sham levels are given where they lie at the guest, shifted for its images, which can put them outside the gap.", "cells": "The film is modelled by 6 periodic cells, with no surface, which were chosen from 32 for a low energy, a wide gap and few dangling bonds. First learned NEP potentials quenched them from the melt at a median rate of about 20 K/ps and a chosen density, with springs against gas molecules, and the learned PET-MAD-S 1.6 annealed those. r²SCAN, in an earlier build of our DFT code, then aged each by keeping whichever of over 100 local disturbances lowered it, and r²SCAN+rVV10 relaxed it to zero stress. This record uses 4 of them.", "check_against_measurements": "This film and charge haven't been checked. In the method's main check, which it missed, singly charged ions' barriers in SiO₂ and As₂Se₃ were about a quarter too low. Six looser comparisons were from 56% too low to 31% too high, and four disputed or doubtful measurements were missed by factors of 2 to 9.", "known_errors": "Cells' barriers scatter by a median 21% of their mean. A missed chain leaves a barrier too high, and a missed site too low. Searched twice as hard from another seed, 11 barriers under 2.8 eV moved by a mean of 7% (37% at worst). Higher ones are usually too high: 11 moved by a mean of 12% (39% at worst), mostly downwards. The RPA, at r²SCAN's structures, differed from 113 full shells' barriers by a mean of 4%, and VASP's r²SCAN from 14 barriers by 1%. In cells four times as large, 9 barriers at charge +1 moved by a mean of 1.4%, and 3 other saddles weren't found again. Real films have rarer and deeper traps, and other defects, than a few small cells do.", "film_alone": {"atoms_in_a_cell": {"N": 64, "Si": 48}, "density_g_per_cm3": 3.08, "r²SCAN_permittivity_at_Γ_as_a_median_of_three_cells": {"static": 8.44, "optical": 4.11}, "gap_at_Γ_eV": {"r²SCAN": 3.44, "r²SCAN+rVV10": 3.4, "PBEsol": 2.91, "HSE06": 4.31, "DD-PBE0": 4.98}, "flaws_summed_over_these_cells": {"N with 4 bonds": 14, "N with 2 bonds": 8, "Si with 5 bonds": 6}}, "definitions": "A cell's barrier is the highest top on the lowest chain of hops found that takes the guest from its lowest site to a site at least 10 Å away, and counts from the lowest site. The search, in r²SCAN, pulled the guest from the low sites in many directions, ran elastic bands between some of them, converged the saddles that mattered, and relaxed to both sides of each. The other methods were run only at the first site and r²SCAN's one or two highest tops, so they can miss their own highest. It's that atom's own barrier, with no field and no other defect. The charge is the whole cell's, and the barrier has no correction for its images. The film's strain energy is that of its atoms as they stand, with the guest taken away, over the untouched film. Its lasting change compares the last site with the first, each emptied and relaxed. Two of the film's atoms count as bonded up to 0.33 Å over their covalent radii's sum, unless both are Si, Ge, B or P and they share two or more N, O or C neighbours. A bond is listed as broken or made only if their distance also changes by over 0.5 Å, and a metal's contacts with metals, Si or Ge aren't listed.", "this_charge's_mean_energy_over_the_stablest_at_mid-gap_eV": {"r²SCAN": 0.56, "HSE06": 0.46}, "methods_spread_percent_of_r²SCAN's": 12, "methods_agree_on_the_cells'_order": false, "by_cell": {"cell 1": {"search": "8 paths that a learned potential proposed, 349 pulls (87 of them drawing together atoms of the film that had lost a bond) and 17 bands met 148 sites and 27 converged saddles, in 11,798 force calls, of which the last 7,274 gained little or nothing.", "r²SCAN": {"lowest_site": {"film's_bonds_changed": {"broken": {"Si–N": 5}, "made": {"Si–N": 4}}, "neighbours_Å": "N 2.14, Si 2.26, N 2.29, Si 2.33, N 2.33, N 2.36", "guest's_Bader_charge_e": -0.44, "cell's_moment_μB": 1.0, "guest's_Hirshfeld_moment_μB": 0.54, "highest_filled_level": {"over_the_film's_valence_edge_eV": 0.22, "share_on_the_guest": 0.26}, "lowest_empty_level": {"over_the_film's_valence_edge_eV": 1.33, "share_on_the_guest": 0.48}, "film's_strain_energy_eV": 5.67, "atoms_within_3.6_Å_of_the_guest_xyz": "N -0.76 0.44 1.95; Si 2.11 0.26 0.76; N -1.63 -1.61 -0.11; Si 0.22 2.31 -0.26; N 0.91 -0.19 -2.14; N 0.81 -2.07 0.80; N -1.54 2.31 0.03; Si -2.09 1.39 1.46; Si -0.71 -2.74 0.81; N 1.98 0.16 2.48; Si 0.52 1.01 2.99; Si 2.51 -1.06 -1.76; N 3.17 -0.83 -0.16; N 2.74 1.80 0.39; N 1.27 2.49 -1.76; Si -3.27 -0.80 -0.15; Si -1.97 -2.09 -1.78; Si 0.87 1.37 -2.97; N -2.78 -0.60 -1.84; Si 0.54 -1.62 -3.12"}, "highest_top": {"distance_from_the_lowest_site_Å": 5.0, "film's_bonds_changed_since_then": {"broken": {"Si–N": 5}, "made": {"Si–N": 7}}, "neighbours_Å": "N 2.14, N 2.18, N 2.25, Si 2.27, Si 2.33, Si 2.51, N 2.59, N 2.67", "guest's_Bader_charge_e": -0.49, "cell's_moment_μB": 1.0, "guest's_Hirshfeld_moment_μB": 0.57, "highest_filled_level": {"over_the_film's_valence_edge_eV": 1.27, "share_on_the_guest": 0.43}, "lowest_empty_level": {"over_the_film's_valence_edge_eV": 2.58, "share_on_the_guest": 0.5}, "film's_strain_energy_eV": 2.54, "atoms_within_3.6_Å_of_the_guest_xyz": "N 1.98 -0.74 -0.32; N -1.76 1.26 0.16; N -0.97 -0.76 1.87; Si -0.71 -2.06 0.62; Si -0.01 2.29 0.43; Si 2.00 0.79 -1.28; N 1.41 2.12 -0.48; N -0.06 -2.39 -1.19; Si 1.33 -1.54 -1.75; N 1.09 0.03 -2.51; Si -0.08 0.43 2.73; Si -2.26 0.37 1.67; N 0.69 2.03 2.27; Si -2.76 0.78 -1.27; N -2.32 -2.41 0.53"}, "hops": [{"top_eV": 0.99, "neighbours_at_the_top_Å": "N 2.17, N 2.26, Si 2.26, N 2.28, Si 2.38, N 2.39", "next_site_eV": 0.62, "neighbours_there_Å": "N 2.21, N 2.23, N 2.23, Si 2.25, Si 2.38, N 2.45, Si 2.54", "guest_moves_Å": 0.1, "film's_largest_move_Å": 1.0, "lesser_sites_passed": 1}, {"top_eV": 1.34, "neighbours_at_the_top_Å": "N 2.17, N 2.30, Si 2.34, Si 2.34, N 2.58, N 2.65, N 2.69, Si 2.79", "next_site_eV": 0.89, "neighbours_there_Å": "N 2.10, N 2.16, Si 2.28, Si 2.49, N 2.69", "guest_moves_Å": 1.0, "film's_largest_move_Å": 0.7}, {"top_eV": 3.76, "neighbours_at_the_top_Å": "N 2.14, N 2.18, N 2.25, Si 2.27, Si 2.33, Si 2.51, N 2.59, N 2.67", "next_site_eV": 1.84, "neighbours_there_Å": "N 2.13, Si 2.20, N 2.35, Si 2.38, N 2.46, N 2.60", "guest_moves_Å": 5.6, "film's_largest_move_Å": 1.2, "lesser_sites_passed": 5}, {"top_eV": 2.72, "neighbours_at_the_top_Å": "N 2.08, Si 2.28, N 2.29, N 2.29", "next_site_eV": 2.12, "neighbours_there_Å": "N 2.16, N 2.22, Si 2.30, N 2.44, Si 2.48", "guest_moves_Å": 2.3, "film's_largest_move_Å": 0.8, "lesser_sites_passed": 2}, {"top_eV": 2.89, "neighbours_at_the_top_Å": "N 2.06, Si 2.25, Si 2.42, N 2.49, N 2.53", "next_site_eV": 1.25, "neighbours_there_Å": "N 2.13, N 2.19, Si 2.20, N 2.27, N 2.50", "guest_moves_Å": 3.3, "film's_largest_move_Å": 0.7, "lesser_sites_passed": 1}, {"top_eV": 3.18, "neighbours_at_the_top_Å": "N 1.92, N 2.06, Si 2.21, N 2.27", "next_site_eV": 2.18, "neighbours_there_Å": "N 2.04, N 2.12, N 2.22, Si 2.29, Si 2.36", "guest_moves_Å": 1.7, "film's_largest_move_Å": 1.3, "lesser_sites_passed": 1}], "film's_bonds_changed_at_the_end": {"broken": {"Si–N": 6}, "made": {"Si–N": 8}}, "lasting_change_in_the_film_eV": 0.15}}, "cell 2": {"search": "6 paths that a learned potential proposed, 468 pulls (71 of them drawing together atoms of the film that had lost a bond) and 28 bands met 103 sites and 29 converged saddles, in 13,442 force calls, of which the last 7,364 gained little or nothing.", "r²SCAN": {"lowest_site": {"film's_bonds_changed": {"broken": {"Si–N": 2}}, "neighbours_Å": "N 1.92, N 2.19, Si 2.22, N 2.25, Si 2.29, N 2.64", "guest's_Bader_charge_e": -0.58, "cell's_moment_μB": 1.0, "guest's_Hirshfeld_moment_μB": 0.5, "highest_filled_level": {"over_the_film's_valence_edge_eV": 0.03, "share_on_the_guest": 0.36}, "lowest_empty_level": {"over_the_film's_valence_edge_eV": 1.11, "share_on_the_guest": 0.45}, "film's_strain_energy_eV": 4.57, "atoms_within_3.6_Å_of_the_guest_xyz": "N -1.30 1.35 0.43; N 1.73 1.18 -0.63; Si -1.39 -1.69 -0.38; N 0.38 -2.15 -0.55; Si -0.90 0.07 -2.11; N 1.49 0.67 2.08; Si 1.38 -1.55 -1.95; Si -2.30 0.83 1.69; Si -1.42 2.56 -0.78; N -2.05 -1.25 -1.94; N 0.44 -0.58 -3.03; Si 1.51 2.77 -0.16; N -1.31 1.73 -2.30; Si 1.12 -2.91 0.90; N 0.11 -2.49 2.22; Si 3.21 0.44 -0.87; Si 2.81 -0.41 1.79; Si 0.28 0.60 3.32; N 2.55 -1.97 1.06; N -1.42 0.51 3.11; N -0.05 3.52 -0.39; N -2.32 -2.59 0.76"}, "highest_top": {"distance_from_the_lowest_site_Å": 2.8, "film's_bonds_changed_since_then": {"broken": {"Si–N": 1}, "made": {"Si–N": 2}}, "neighbours_Å": "Si 2.13, N 2.22, N 2.25, N 2.29, N 2.36, Si 2.40, Si 3.06", "guest's_Bader_charge_e": -0.36, "cell's_moment_μB": 1.0, "guest's_Hirshfeld_moment_μB": 0.7, "highest_filled_level": {"over_the_film's_valence_edge_eV": 1.51, "share_on_the_guest": 0.53}, "lowest_empty_level": {"over_the_film's_valence_edge_eV": 2.92, "share_on_the_guest": 0.59}, "film's_strain_energy_eV": 2.08, "atoms_within_3.6_Å_of_the_guest_xyz": "Si -0.46 0.33 -2.05; N -2.16 -0.28 0.44; N 1.00 1.22 -1.60; N -0.56 1.20 1.86; N -0.41 -2.23 -0.65; Si -1.39 -1.85 0.63; Si 2.49 0.35 -1.29; Si -2.16 0.61 1.87; N -0.48 -2.03 2.11; Si 1.22 -1.80 2.15; N 2.87 1.01 0.34; N -2.04 0.96 -2.10; N 2.47 -1.65 0.99; Si -2.97 0.02 -1.03; N 1.62 -0.19 2.78; Si 0.68 1.15 3.07; Si 2.94 -0.06 1.62; N 2.65 -1.19 -1.87; N -0.29 -0.61 -3.43"}, "hops": [{"top_eV": 3.35, "neighbours_at_the_top_Å": "Si 2.13, N 2.22, N 2.25, N 2.29, N 2.36, Si 2.40, Si 3.06", "next_site_eV": 1.9, "neighbours_there_Å": "N 2.05, N 2.07, Si 2.41, N 2.46", "guest_moves_Å": 3.7, "film's_largest_move_Å": 1.0, "lesser_sites_passed": 3}, {"top_eV": 3.17, "neighbours_at_the_top_Å": "N 2.09, N 2.15, Si 2.21, N 2.24", "next_site_eV": 1.36, "neighbours_there_Å": "N 1.90, N 2.23, Si 2.26, N 2.72", "guest_moves_Å": 2.6, "film's_largest_move_Å": 0.8, "lesser_sites_passed": 1}, {"top_eV": 3.12, "top_is": "the highest point of a pull or a band, as no saddle converged", "neighbours_at_the_top_Å": "N 2.08, N 2.11, Si 2.23, N 2.25, Si 2.42, N 2.54", "next_site_eV": 1.69, "neighbours_there_Å": "N 2.07, N 2.11, N 2.27, Si 2.28, N 2.30, Si 2.36", "guest_moves_Å": 3.1, "film's_largest_move_Å": 1.4, "lesser_sites_passed": 8}, {"top_eV": 3.27, "neighbours_at_the_top_Å": "N 2.15, N 2.18, N 2.21, Si 2.22, N 2.26, Si 2.57", "next_site_eV": 1.14, "neighbours_there_Å": "N 2.00, N 2.02, Si 2.32, N 2.36, Si 2.67", "guest_moves_Å": 2.8, "film's_largest_move_Å": 1.6, "lesser_sites_passed": 3}, {"top_eV": 3.26, "neighbours_at_the_top_Å": "N 2.16, Si 2.24, N 2.30, Si 2.42, N 2.48, N 2.52, Si 2.65", "next_site_eV": 0.97, "neighbours_there_Å": "N 1.97, N 2.12, Si 2.27, Si 2.32, N 2.51, N 2.58", "guest_moves_Å": 3.7, "film's_largest_move_Å": 1.0, "lesser_sites_passed": 2}, {"top_eV": 2.19, "neighbours_at_the_top_Å": "N 2.10, Si 2.24, N 2.26, Si 2.27, N 2.35", "next_site_eV": 0.91, "neighbours_there_Å": "N 2.04, N 2.19, Si 2.28, Si 2.31, N 2.46, N 2.51", "guest_moves_Å": 1.9, "film's_largest_move_Å": 0.9, "lesser_sites_passed": 1}], "film's_bonds_changed_at_the_end": {"broken": {"Si–N": 2}, "made": {"Si–N": 2}}, "lasting_change_in_the_film_eV": 0.0}}, "cell 3": {"search": "4 paths that a learned potential proposed, 244 pulls and 15 bands met 110 sites and 24 converged saddles, in 8,668 force calls, of which the last 5,014 gained little or nothing.", "r²SCAN": {"lowest_site": {"film's_bonds_changed": "none", "neighbours_Å": "N 2.08, N 2.15, Si 2.32, N 2.43, Si 2.91", "guest's_Bader_charge_e": -0.22, "cell's_moment_μB": 1.0, "guest's_Hirshfeld_moment_μB": 0.74, "highest_filled_level": {"over_the_film's_valence_edge_eV": 1.03, "share_on_the_guest": 0.5}, "lowest_empty_level": {"over_the_film's_valence_edge_eV": 2.55, "share_on_the_guest": 0.62}, "film's_strain_energy_eV": 1.54, "atoms_within_3.6_Å_of_the_guest_xyz": "N 0.98 -0.64 1.71; N -1.23 0.23 -1.75; Si 0.15 1.45 -1.81; N 1.03 -1.49 -1.62; Si -0.61 -1.35 -2.10; Si -0.33 -0.85 2.73; Si -2.12 -1.98 0.23; N -2.85 -0.56 0.35; N 1.53 2.32 -1.50; N -1.09 -2.36 1.84; N -1.48 -2.54 -1.30; N -1.26 0.57 3.00; Si 1.96 -0.48 -2.69; N 0.84 0.65 -3.23; Si 1.83 -2.77 -0.77; N 2.75 1.97 0.67; Si 2.96 1.58 -0.98; Si 2.24 -1.76 2.06; N 2.90 -2.04 0.45"}, "highest_top": {"distance_from_the_lowest_site_Å": 10.2, "film's_bonds_changed_since_then": {"broken": {"Si–N": 4}, "made": {"Si–N": 4}}, "neighbours_Å": "N 2.02, Si 2.18, N 2.31, Si 2.37, N 2.37, Si 2.38, N 2.51", "guest's_Bader_charge_e": -0.64, "cell's_moment_μB": 1.0, "guest's_Hirshfeld_moment_μB": 0.57, "highest_filled_level": {"over_the_film's_valence_edge_eV": 0.53, "share_on_the_guest": 0.44}, "lowest_empty_level": {"over_the_film's_valence_edge_eV": 1.86, "share_on_the_guest": 0.5}, "film's_strain_energy_eV": 4.19, "atoms_within_3.6_Å_of_the_guest_xyz": "N -0.01 -1.68 1.13; Si -0.97 -1.61 -1.10; N -1.78 1.22 -0.80; Si 0.99 -0.68 2.04; N 1.27 1.04 1.71; Si -0.20 1.98 -1.30; N 1.32 1.15 -1.80; Si -2.82 0.24 0.15; N -0.56 -0.99 -2.70; N -2.64 -1.43 -0.40; Si 0.35 0.50 -3.12; Si 2.89 1.12 0.96; Si 0.12 1.85 2.73; N 3.33 -0.08 -0.25; N -0.33 -3.20 -0.90; N 0.23 3.36 -0.41; Si 2.94 -1.68 0.23; N 2.61 -1.18 1.89; N -0.77 1.83 -2.97"}, "hops": [{"top_eV": 3.08, "neighbours_at_the_top_Å": "N 1.94, N 2.04, Si 2.19, Si 2.34, N 2.48, Si 2.61", "next_site_eV": 2.32, "neighbours_there_Å": "N 2.04, N 2.10, N 2.19, Si 2.29, Si 2.38, Si 2.40, Si 2.41, N 2.66", "guest_moves_Å": 3.5, "film's_largest_move_Å": 0.5, "lesser_sites_passed": 3}, {"top_eV": 3.14, "neighbours_at_the_top_Å": "N 1.88, N 2.22, Si 2.22, N 2.31, Si 2.36, Si 2.43, Si 2.59", "next_site_eV": 1.18, "neighbours_there_Å": "N 2.04, N 2.18, Si 2.21, N 2.26, Si 2.42", "guest_moves_Å": 1.7, "film's_largest_move_Å": 0.5}, {"top_eV": 2.87, "neighbours_at_the_top_Å": "N 2.13, Si 2.34, Si 2.50, N 2.58, N 2.59, Si 2.60, N 2.72, Si 2.87", "next_site_eV": 1.64, "neighbours_there_Å": "N 2.00, N 2.18, Si 2.35, Si 2.38, N 2.62", "guest_moves_Å": 3.0, "film's_largest_move_Å": 0.4, "lesser_sites_passed": 1}, {"top_eV": 3.13, "neighbours_at_the_top_Å": "N 2.00, Si 2.21, N 2.28, N 2.30", "next_site_eV": 2.02, "neighbours_there_Å": "N 2.01, N 2.17, Si 2.21, N 2.33, Si 2.36, N 2.45", "guest_moves_Å": 2.7, "film's_largest_move_Å": 1.5, "lesser_sites_passed": 2}, {"top_eV": 2.83, "neighbours_at_the_top_Å": "N 2.04, N 2.16, Si 2.18, N 2.30, Si 2.32, N 2.35, N 2.70", "next_site_eV": 1.77, "neighbours_there_Å": "N 2.06, N 2.15, N 2.17, Si 2.28, Si 2.41, N 2.54, N 2.64", "guest_moves_Å": 0.4, "film's_largest_move_Å": 1.2, "lesser_sites_passed": 2}, {"top_eV": 4.0, "neighbours_at_the_top_Å": "N 2.02, Si 2.18, N 2.31, Si 2.37, N 2.37, Si 2.38, N 2.51", "next_site_eV": 2.13, "neighbours_there_Å": "N 1.97, Si 2.19, N 2.21, N 2.32, Si 2.37, Si 2.56", "guest_moves_Å": 2.3, "film's_largest_move_Å": 0.9, "lesser_sites_passed": 1}], "film's_bonds_changed_at_the_end": {"broken": {"Si–N": 3}, "made": {"Si–N": 3}}, "lasting_change_in_the_film_eV": 0.38}}, "cell 4": {"search": "18 paths that a learned potential proposed, 815 pulls (278 of them drawing together atoms of the film that had lost a bond) and 12 bands met 283 sites and 79 converged saddles, in 26,830 force calls, of which the last 7,391 gained little or nothing.", "r²SCAN": {"lowest_site": {"film's_bonds_changed": {"broken": {"Si–N": 6}, "made": {"Si–N": 3}}, "neighbours_Å": "N 1.97, N 2.01, Si 2.27, Si 2.32", "guest's_Bader_charge_e": -0.49, "cell's_moment_μB": 1.0, "guest's_Hirshfeld_moment_μB": 0.57, "lowest_empty_level": {"over_the_film's_valence_edge_eV": 0.64, "share_on_the_guest": 0.52}, "film's_strain_energy_eV": 4.08, "atoms_within_3.6_Å_of_the_guest_xyz": "N -1.21 1.36 -0.76; N 1.41 -1.28 0.66; Si -1.00 -1.49 1.39; Si -1.39 -0.81 -1.66; N 2.02 1.65 1.11; Si 2.05 -2.03 -0.73; Si -2.27 2.04 0.41; N -1.78 1.56 2.03; N -0.70 0.03 -3.09; N 2.00 -1.06 -2.22; Si 1.93 -1.15 2.30; N -0.57 -2.27 -2.23; N -2.54 -1.91 0.76; N 2.28 1.69 -1.63; N 1.13 0.09 3.17; Si -1.19 2.24 -2.28; N -1.18 -1.10 3.05; Si 0.52 -1.22 -3.23; N -0.54 -3.19 1.35; Si 1.54 1.70 2.69"}, "highest_top": {"distance_from_the_lowest_site_Å": 4.6, "film's_bonds_changed_since_then": {"broken": {"Si–N": 4}, "made": {"Si–N": 6}}, "neighbours_Å": "N 2.09, N 2.12, Si 2.17, N 2.31, Si 2.41, N 2.67, Si 2.73", "guest's_Bader_charge_e": -0.45, "cell's_moment_μB": 1.0, "guest's_Hirshfeld_moment_μB": 0.6, "highest_filled_level": {"over_the_film's_valence_edge_eV": 1.08, "share_on_the_guest": 0.6}, "lowest_empty_level": {"over_the_film's_valence_edge_eV": 1.83, "share_on_the_guest": 0.52}, "film's_strain_energy_eV": 3.93, "atoms_within_3.6_Å_of_the_guest_xyz": "N 1.59 1.36 -0.08; N -0.71 -1.75 -0.95; Si -1.13 -1.29 1.33; N 0.24 0.53 -2.24; Si 0.47 -1.24 -2.01; N -1.09 2.42 0.27; Si 1.98 0.70 -1.74; Si -1.74 1.41 1.57; Si 0.55 2.72 0.23; N 2.13 -1.01 -1.58; N 0.30 -1.82 2.20; N -2.35 -0.24 1.88; N -2.35 1.50 -1.97; Si -1.02 -3.31 -0.33; Si 1.28 -2.94 1.37; Si -1.26 0.85 -3.15; N -0.79 1.65 3.04"}, "hops": [{"top_eV": 4.73, "neighbours_at_the_top_Å": "N 1.88, Si 2.30, Si 2.30, N 2.44, N 2.51, N 2.51", "next_site_eV": 3.34, "neighbours_there_Å": "N 1.96, N 2.04, Si 2.15, Si 2.19, N 2.20", "guest_moves_Å": 4.4, "film's_largest_move_Å": 1.5, "lesser_sites_passed": 7}, {"top_eV": 4.7, "top_is": "the highest point of a pull or a band, as no saddle converged", "neighbours_at_the_top_Å": "N 2.09, N 2.12, Si 2.22", "next_site_eV": 1.62, "neighbours_there_Å": "N 2.08, Si 2.12, N 2.20, N 2.27, N 2.39", "guest_moves_Å": 0.7, "film's_largest_move_Å": 1.8, "lesser_sites_passed": 7}, {"top_eV": 4.0, "neighbours_at_the_top_Å": "N 2.00, N 2.07, Si 2.12, Si 2.26, N 2.45", "next_site_eV": 2.36, "neighbours_there_Å": "N 1.95, N 2.07, Si 2.22, N 2.44, Si 3.00", "guest_moves_Å": 3.5, "film's_largest_move_Å": 1.5, "lesser_sites_passed": 6}, {"top_eV": 4.4, "neighbours_at_the_top_Å": "N 2.07, Si 2.14, Si 2.36, N 2.39, Si 2.47, N 2.55, N 2.65", "next_site_eV": 1.75, "neighbours_there_Å": "N 2.13, N 2.15, Si 2.25, N 2.34, Si 2.43, N 2.68", "guest_moves_Å": 4.4, "film's_largest_move_Å": 1.5, "lesser_sites_passed": 4}, {"top_eV": 4.94, "neighbours_at_the_top_Å": "N 2.09, N 2.12, Si 2.17, N 2.31, Si 2.41, N 2.67, Si 2.73", "next_site_eV": 1.62, "neighbours_there_Å": "N 2.08, Si 2.12, N 2.20, N 2.27, N 2.39", "guest_moves_Å": 8.5, "film's_largest_move_Å": 1.7, "lesser_sites_passed": 12}, {"top_eV": 4.0, "neighbours_at_the_top_Å": "N 2.00, N 2.07, Si 2.12, Si 2.26, N 2.45", "next_site_eV": 2.62, "neighbours_there_Å": "N 2.19, N 2.19, N 2.23, N 2.24, Si 2.27, Si 2.35", "guest_moves_Å": 3.2, "film's_largest_move_Å": 1.4, "lesser_sites_passed": 4}], "film's_bonds_changed_at_the_end": {"broken": {"Si–N": 3}, "made": {"Si–N": 5}}, "lasting_change_in_the_film_eV": 0.38}}}, "doubts": ["Some of these results are doubtful; see the notes after them."], "notes_on_the_results": {"doubts": ["At the lowest site in cell 1, the guest binds to or undoes a flaw of the cell's own (N with 2 bonds, N with 4 bonds, Si with 5 bonds), which may hold some of the charge, and may be rarer in a real film.", "At the lowest site in cell 2, the guest binds to or undoes a flaw of the cell's own (N with 2 bonds, N with 4 bonds), which may hold some of the charge, and may be rarer in a real film.", "At the lowest site in cell 3, the guest binds to or undoes a flaw of the cell's own (N with 2 bonds), which may hold some of the charge, and may be rarer in a real film.", "At the lowest site in cell 4, the guest binds to or undoes a flaw of the cell's own (N with 4 bonds, Si with 5 bonds), which may hold some of the charge, and may be rarer in a real film."]}, "run_times": ["further relaxations at one charge, in r²SCAN at the searches' cutoff, in our DFT code, 4 runs (113 atoms): 92 to 99 s each on one H200.", "a stretch of the search for hops, in r²SCAN at the searches' cutoff, in our DFT code, 8 runs (113 atoms): 617 to 3,870 s each on one H200.", "searches for saddles and their ends with a learned potential, and not DFT, 8 runs (113 atoms): 153 to 456 s each on one shared H100.", "saddles from proposed paths, in r²SCAN at the searches' cutoff, in our DFT code, 4 runs (113 atoms): 126 to 648 s each on one H200.", "bands that could complete a lower chain, in r²SCAN at the searches' cutoff, in our DFT code, 2 runs (113 atoms): 70 to 83 s each on one H100.", "single points in r²SCAN, with the search for lower states, in our DFT code, 15 runs (112 to 113 atoms): 68 to 1,006 s each on 8 vCPUs (AMD EPYC, Intel Xeon).", "single points in r²SCAN, then r²SCAN+rVV10, then PBEsol, with the search for lower states, in our DFT code, 9 runs (113 atoms): 163 to 269 s each on 8 vCPUs (AMD EPYC).", "single points in HSE06, then DD-PBE0, with the search for lower states, in our DFT code, 9 runs (113 atoms): 19 to 29 s each on one H200.", "relaxations of the film with the guest taken out, in r²SCAN at the searches' cutoff, in our DFT code, 4 runs (112 atoms): 186 to 431 s each on 4 vCPUs (AMD EPYC)."]}